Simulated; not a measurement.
{"series": "Permittivity and gap: rutile TiO₂, as a (101) film strained towards the lattice of RhO₂", "what_changes": "the share of the misfit", "about": "These values are gathered from the members' own records, and the series may have further members that aren't given here. A pair of members is compared in the methods that have both. The methods disagree on it if two put it in opposite orders, each by more than any stated margin, and it's otherwise too close to tell if one is within that margin. Signs are counted likewise. A percentage is null where the mean size is within the margin. Agreement between methods doesn't show that they're right.", "quantities": [{"quantity": "1000 over the static permittivity normal to the film", "methods_and_checks": ["DFT in VASP at 0 K, in small ordered cells, from structures that the learned potential PET-MAD proposed. Each functional has its own relaxations. A ferroelectric cell's permittivity is that of one frozen domain. So a dopant or strain that makes it more polar can lower it here, and yet raise it at room temperature, by bringing the Curie point nearer. No such permittivity has a check against measurements. Of the checks against measurements that bear on such cells, r²SCAN+rVV10 passed 1 and missed 3, as the members' records say. Undoped rutile TiO₂ is much too soft here. Its permittivity in r²SCAN+rVV10 is about 270 along a and 440 along c, against a measured 90 and 167 at room temperature, and 115 and 251 at 4 K (Samara and Peercy). So it probably turns polar too readily with strain or dopants. In PBEsol even the stress-free crystal distorts, by its vibration at (½, ½, ¼), which the real one doesn't."], "members": [{"member": "0%", "note": "Its own record lists a doubt.", "r²SCAN+rVV10": 2.6, "PBEsol": 1.4, "LDA": 3.4}, {"member": "25%", "note": "Its own record lists a doubt.", "r²SCAN+rVV10": 2.8, "PBEsol": 1.1, "LDA": 3.6}, {"member": "50%", "note": "Its own record lists a doubt.", "r²SCAN+rVV10": 2.9, "PBEsol": 1.3, "LDA": 3.8}, {"member": "100%", "note": "Its own record lists a doubt.", "r²SCAN+rVV10": 3.1, "PBEsol": 1.6, "LDA": 4.0}], "agreement": {"margin": 0.3, "all methods": {"on_each_member's_sign": {"agree": 4, "disagree": 0}, "on_each_pair's_order": {"agree": 0, "disagree": 0, "too_close_to_tell": 6}}, "PBEsol against r²SCAN+rVV10": {"on_each_member's_sign": {"agree": 4, "disagree": 0}, "on_each_pair's_order": {"agree": 0, "disagree": 0, "too_close_to_tell": 6}, "mean_difference": -1.5, "mean_absolute_difference_as_percent_of_the_mean_size": 52.6, "mean_absolute_difference_in_changes_between_members_as_percent_of_their_mean_size": null}, "LDA against r²SCAN+rVV10": {"on_each_member's_sign": {"agree": 4, "disagree": 0}, "on_each_pair's_order": {"agree": 1, "disagree": 0, "too_close_to_tell": 5}, "mean_difference": 0.85, "mean_absolute_difference_as_percent_of_the_mean_size": 29.8, "mean_absolute_difference_in_changes_between_members_as_percent_of_their_mean_size": null}}}, {"quantity": "1000 over the mean static permittivity", "methods_and_checks": ["DFT in VASP at 0 K, in small ordered cells, from structures that the learned potential PET-MAD proposed. Each functional has its own relaxations. A ferroelectric cell's permittivity is that of one frozen domain. So a dopant or strain that makes it more polar can lower it here, and yet raise it at room temperature, by bringing the Curie point nearer. No such permittivity has a check against measurements. Of the checks against measurements that bear on such cells, r²SCAN+rVV10 passed 1 and missed 3, as the members' records say. Undoped rutile TiO₂ is much too soft here. Its permittivity in r²SCAN+rVV10 is about 270 along a and 440 along c, against a measured 90 and 167 at room temperature, and 115 and 251 at 4 K (Samara and Peercy). So it probably turns polar too readily with strain or dopants. In PBEsol even the stress-free crystal distorts, by its vibration at (½, ½, ¼), which the real one doesn't."], "members": [{"member": "0%", "note": "Its own record lists a doubt.", "r²SCAN+rVV10": 3.1, "PBEsol": 2.1, "LDA": 4.1}, {"member": "25%", "note": "Its own record lists a doubt.", "r²SCAN+rVV10": 3.5, "PBEsol": 1.7, "LDA": 4.6}, {"member": "50%", "note": "Its own record lists a doubt.", "r²SCAN+rVV10": 3.9, "PBEsol": 2.1, "LDA": 5.0}, {"member": "100%", "note": "Its own record lists a doubt.", "r²SCAN+rVV10": 4.5, "PBEsol": 2.8, "LDA": 5.5}], "agreement": {"margin": 0.3, "all methods": {"on_each_member's_sign": {"agree": 4, "disagree": 0}, "on_each_pair's_order": {"agree": 4, "disagree": 1, "too_close_to_tell": 1}}, "PBEsol against r²SCAN+rVV10": {"on_each_member's_sign": {"agree": 4, "disagree": 0}, "on_each_pair's_order": {"agree": 4, "disagree": 1, "too_close_to_tell": 1}, "mean_difference": -1.57, "mean_absolute_difference_as_percent_of_the_mean_size": 42.0, "mean_absolute_difference_in_changes_between_members_as_percent_of_their_mean_size": 54.3}, "LDA against r²SCAN+rVV10": {"on_each_member's_sign": {"agree": 4, "disagree": 0}, "on_each_pair's_order": {"agree": 6, "disagree": 0}, "mean_difference": 1.05, "mean_absolute_difference_as_percent_of_the_mean_size": 28.0, "mean_absolute_difference_in_changes_between_members_as_percent_of_their_mean_size": 8.7}}}, {"quantity": "the permittivity between fields of ±1 MV/cm normal to the film", "methods_and_checks": ["DFT in VASP at 0 K, in small ordered cells, from structures that the learned potential PET-MAD proposed. Each functional has its own relaxations. Of the checks against measurements that bear on such cells, r²SCAN+rVV10 passed none and missed 1, as the members' records say."], "members": [{"member": "0%", "note": "Its own record lists a doubt.", "r²SCAN+rVV10": 273.0, "PBEsol": 366.0, "LDA": 238.0}, {"member": "25%", "note": "Its own record lists a doubt.", "r²SCAN+rVV10": 265.0, "PBEsol": 352.0, "LDA": 231.0}, {"member": "50%", "note": "Its own record lists a doubt.", "r²SCAN+rVV10": 258.0, "PBEsol": 334.0, "LDA": 224.0}, {"member": "100%", "note": "Its own record lists a doubt.", "r²SCAN+rVV10": 248.0, "PBEsol": 321.0, "LDA": 217.0}], "agreement": {"margin": 7.1, "all methods": {"on_each_member's_sign": {"agree": 4, "disagree": 0}, "on_each_pair's_order": {"agree": 3, "disagree": 0, "too_close_to_tell": 3}}, "PBEsol against r²SCAN+rVV10": {"on_each_member's_sign": {"agree": 4, "disagree": 0}, "on_each_pair's_order": {"agree": 5, "disagree": 0, "too_close_to_tell": 1}, "mean_difference": 82.2, "mean_absolute_difference_as_percent_of_the_mean_size": 31.5, "mean_absolute_difference_in_changes_between_members_as_percent_of_their_mean_size": 86.6}, "LDA against r²SCAN+rVV10": {"on_each_member's_sign": {"agree": 4, "disagree": 0}, "on_each_pair's_order": {"agree": 3, "disagree": 0, "too_close_to_tell": 3}, "mean_difference": -33.5, "mean_absolute_difference_as_percent_of_the_mean_size": 12.8, "mean_absolute_difference_in_changes_between_members_as_percent_of_their_mean_size": 14.6}}}, {"quantity": "the gap, in eV", "methods_and_checks": ["DFT in VASP at 0 K, in small ordered cells, from structures that the learned potential PET-MAD proposed. Each functional has its own relaxations, but for the hybrids and any G₀W₀, which are on the r²SCAN+rVV10 structures. Of the checks against measurements that bear on such cells, HSE06 passed 1 and missed none, as the members' records say."], "members": [{"member": "0%", "note": "Its own record lists a doubt.", "r²SCAN+rVV10": 2.21, "PBEsol": 1.87, "LDA": 1.84, "HSE06": 3.4, "dielectric-dependent hybrid": 3.0}, {"member": "25%", "note": "Its own record lists a doubt.", "r²SCAN+rVV10": 2.21, "PBEsol": 1.86, "LDA": 1.84, "HSE06": 3.41, "dielectric-dependent hybrid": 3.01}, {"member": "50%", "note": "Its own record lists a doubt.", "r²SCAN+rVV10": 2.22, "PBEsol": 1.87, "LDA": 1.85, "HSE06": 3.42, "dielectric-dependent hybrid": 3.02}, {"member": "100%", "note": "Its own record lists a doubt.", "r²SCAN+rVV10": 2.25, "PBEsol": 1.87, "LDA": 1.85, "HSE06": 3.43, "dielectric-dependent hybrid": 3.01}], "agreement": {"margin": 0.02, "all methods": {"on_each_member's_sign": {"agree": 4, "disagree": 0}, "on_each_pair's_order": {"agree": 0, "disagree": 0, "too_close_to_tell": 6}}, "PBEsol against r²SCAN+rVV10": {"on_each_member's_sign": {"agree": 4, "disagree": 0}, "on_each_pair's_order": {"agree": 0, "disagree": 0, "too_close_to_tell": 6}, "mean_difference": -0.355, "mean_absolute_difference_as_percent_of_the_mean_size": 16.0, "mean_absolute_difference_in_changes_between_members_as_percent_of_their_mean_size": 92.3}, "LDA against r²SCAN+rVV10": {"on_each_member's_sign": {"agree": 4, "disagree": 0}, "on_each_pair's_order": {"agree": 0, "disagree": 0, "too_close_to_tell": 6}, "mean_difference": -0.377, "mean_absolute_difference_as_percent_of_the_mean_size": 17.0, "mean_absolute_difference_in_changes_between_members_as_percent_of_their_mean_size": 69.2}, "HSE06 against r²SCAN+rVV10": {"on_each_member's_sign": {"agree": 4, "disagree": 0}, "on_each_pair's_order": {"agree": 1, "disagree": 0, "too_close_to_tell": 5}, "mean_difference": 1.19, "mean_absolute_difference_as_percent_of_the_mean_size": 53.7, "mean_absolute_difference_in_changes_between_members_as_percent_of_their_mean_size": 53.8}, "dielectric-dependent hybrid against r²SCAN+rVV10": {"on_each_member's_sign": {"agree": 4, "disagree": 0}, "on_each_pair's_order": {"agree": 0, "disagree": 0, "too_close_to_tell": 6}, "mean_difference": 0.787, "mean_absolute_difference_as_percent_of_the_mean_size": 35.4, "mean_absolute_difference_in_changes_between_members_as_percent_of_their_mean_size": 100.0}}}]}